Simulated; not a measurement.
{"formula": "SrTe2", "space_group": "I4/mcm", "property": "Bader charges", "method": {"name": "r²SCAN+rVV10, with Bader's analysis of the density", "program": "our DFT code", "known_error": "In our tests on over 100 crystals, our DFT code's and VASP's mean charges of an element differed by 0.01 e in the median, and by about 0.3 e at most, in perchlorates, where our DFT code's match a calculation with all the electrons."}, "notes": ["A Bader charge is not an oxidation state: in a salt it's usually smaller, and in an alloy it also counts how the atoms share the space.", "Our own script averages the atoms' charges, and gives any maximum of the density on a bond between two like atoms of a non-metal or metalloid to those atoms.", "The values leave out spin–orbit coupling.", "The remaining notes are on the crystal's structure and ground state.", "Without spin–orbit coupling, a narrow gap in r²SCAN+rVV10 of a compound of Sb, Te, Hg or Tl can be too wide as well as too narrow."], "structure": {"cell": {"a": 7.025, "c": 8.377}, "sites": [["Sr", "4a", 0, 0, 0.25], ["Te", "8h", 0.1403, 0.6403, 0]], "relaxed_in": "r²SCAN+rVV10", "starting_structure": "a calculated one, made by putting other elements into a structure from the Materials Project or the Crystallography Open Database and relaxing it with the learned potential PET-OMat"}, "values": {"mean_charges_e": {"Sr": 1.47, "Te": -0.73}, "mean_basin_volumes_Å3": {"Sr": 20.1, "Te": 41.6}}, "ground_state": {"method": "r²SCAN+rVV10", "program": "our DFT code", "energy_above_hull_meV_per_atom": 13, "magnetic_order": "none"}, "run_times": {"this_property": ["Our DFT code, r²SCAN+rVV10 single point with Bader charges (6 atoms, 192 k-points): 11 s on 4 vCPUs (AMD EPYC)."]}}